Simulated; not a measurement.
{"formula": "Hf2RhGa3", "space_group": "Cm", "property": "optical response and colour of a metal", "method": {"name": "r²SCAN", "program": "dft", "known_error": "In our tests on 21 metals, its reflectance near 633 nm missed the measured one by 4 percentage points in the median, but by 19 to 28 in copper, TiN and AuAl₂, and in an earlier test by 38 in VN."}, "notes": ["The spectrum is that of independent particles, without local fields or spin–orbit coupling. The free electrons' damping isn't calculated, but taken as 0.1 eV. The transitions between bands are smeared by 0.1 eV, and their lifetimes, which would smooth peaks and dips, are left out.", "A reflectance is a flat surface's at normal incidence, and the colour is that of its mirror reflection in daylight. They and ε are means over polarisations. The film is free-standing and has that mean ε, and the sunlight is AM1.5G. The sphere is far smaller than the wavelength, and a value for a range is a mean over photon energy.", "The lowest plasmon is taken as the first energy at which ε₁ rises through zero with an ε₂ under 2, or under 5 if that zero is sharp. The strongest peak of energy loss can lie far higher. Over 8 eV ε₁ often grazes zero, so the plasmon can be many eV wide, and another zero could have counted. Its energy hasn't been tested against measurement."], "structure": {"cell": {"a": 9.752, "b": 4.278, "c": 6.367, "beta": 130.38}, "sites": [["Hf", "2a", 0, 0, 0], ["Hf", "2a", 0.0692, 0, 0.5717], ["Rh", "2a", 0.3646, 0, 0.5754], ["Ga", "2a", 0.3671, 0, 0.1714], ["Ga", "2a", 0.6901, 0, 0.9616], ["Ga", "2a", 0.7003, 0, 0.4136]], "relaxed_in": "r²SCAN", "starting_structure": "a guess, made by putting other elements into a known structure and scaling its cell"}, "values": {"unscreened_plasma_energy_of_free_electrons_eV": 3.55, "least_unscreened_plasma_energy_over_polarisations_eV": 3.16, "polarisation_of_plasmon_and_onset": "in the direction in which the crystal conducts best", "lowest_plasmon_eV": 15.24, "interband_onset_eV": null, "reflectance_percent": {"450 nm": 46, "550 nm": 49, "633 nm": 53, "650 nm": 53}, "permittivity_at_633_nm": {"ε1": 1.8, "ε2": 20}, "interband_ε2": {"0.5 eV": 82, "0.75 eV": 43, "1 eV": 38, "1.25 eV": 28, "1.5 eV": 21, "2 eV": 19, "3 eV": 16, "5 eV": 12}, "colour_CIELAB": {"L*": 76, "a*": 2, "b*": 3, "C*": 3}, "sunlight_absorbed_by_an_opaque_piece_percent": 45, "daylight_through_a_10_nm_film_percent": 26, "width_of_hyperbolic_range_eV": 0.0, "absorption_of_a_small_sphere_in_water_um2_per_um3": {"400 to 700 nm": 13, "700 to 1350 nm": 5.5}, "mean_interband_ε2_from_800_to_2500_nm": 38}, "ground_state": {"method": "r²SCAN", "program": "dft", "energy_above_hull_meV_per_atom": 62, "magnetic_order": "none"}, "notes_on_the_results": {"notes": ["The free electrons' plasma energy is 3.55 eV (4.1 nearly perpendicular to the bc plane, 3.3 at 8° from c and 3.2 along b). The plasmon is given for light polarised in the direction in which the crystal conducts best. That polarisation's ε₁ first rises through zero at 1.28 eV, but with an ε₂ of 19 that is too damped to count as a plasmon. The lowest zero that is sharp, or has little loss, is the plasmon at 15.24 eV.", "Up to 8 eV, the mean ε₂ of the transitions between bands has a local peak of 87 at 0.4 eV. For light polarised in the direction in which the crystal conducts best, the ε₂ of the transitions between bands is already over 1 at 0.3 eV, the lowest energy that is looked at, so no onset is given. A clear window, in which it stays under 1 just above the plasmon, is looked for only where the plasmon lies under 5 eV.", "At 633 nm, by axis, ε is −5.4 + 22i at 5° from c, 2.6 + 17i along b and 8.3 + 21i nearly perpendicular to the bc plane. Depending on the polarisation, the reflectance runs from 48 to 60%, a contrast of 12 points.", "The absorption of a small sphere of it in water has no strong, clear peak between 0.5 and 5 eV, but rises to 45 μm² per μm³ by 5 eV. The sphere's plasmon needs ε₁ near −3.5 and a small ε₂.", "From 3.15 eV to 4.61 eV, ε₁ is negative for one polarisation and positive for another, and that is the widest of several such stretches. But to count as hyperbolic it has to be larger in size than ε₂ in both, and no such range is 0.05 eV wide. Within that stretch it comes nearest at 3.36 eV, where ε is −1.8 + 16i at 27° from a and 4.2 + 17i along b."]}, "run_times": {"this_property": ["r²SCAN single point with independent-particle optics (6 atoms, 600 k-points, 300-point k-mesh for the optics, 101 bands, k·p interpolation between the k-points): 2.1 min on 4 vCPUs (Intel Xeon)."]}}